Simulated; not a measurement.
{"formula": "Rb2K2CdAs2", "space_group": "R-3m", "property": "band gap", "method": {"name": "HSE06, without phonons or spin–orbit coupling, but for the values that name the coupling", "program": "dft", "known_error": "In our tests on 150 semiconductors to which it gave 1 to 4 eV, HSE06 missed the measured gap by 0.3 eV on average, and was up to about 1 eV too narrow in ionic ones."}, "notes": ["Coordinates of k are in the reciprocal axes of the conventional cell."], "structure": {"cell": {"a": 5.818, "c": 28.622}, "sites": [["Rb", "6c", 0, 0, 0.2073], ["K", "6c", 0, 0, 0.388], ["Cd", "3a", 0, 0, 0], ["As", "6c", 0, 0, 0.0865]], "relaxed_in": "r²SCAN+rVV10", "starting_structure": "a calculated one from the Open Quantum Materials Database"}, "values": {"band_gap_eV": 1.19, "gap_type": "indirect", "valence_top_at": "zone-boundary point k = (0.5, 0, 0.5)", "conduction_bottom_at": "Γ", "least_direct_gap_eV": 1.3, "least_direct_gap_at": "Γ", "band_gap_with_spin_orbit_eV": 1.19}, "ground_state": {"method": "r²SCAN+rVV10", "program": "dft", "energy_above_hull_meV_per_atom": 1, "band_gap_eV": 0.84, "magnetic_order": "none"}, "notes_on_the_results": {"notes": ["Spin–orbit coupling doesn't change the gap in r²SCAN on this structure, and so is taken not to change HSE06's."]}, "run_times": {"this_property": ["HSE06 single point with band energies (7 atoms, 64 k-points, bands at 2 k-points): 21 s on 16 vCPUs (Intel Xeon).", "r²SCAN single point, 2 runs (7 atoms): 5 s (32 k-points) and 7 s (196 k-points) on 4 vCPUs (AMD EPYC).", "r²SCAN single point with band energies, 3 runs (7 atoms, 108 k-points): from 7 s (bands at 19 k-points) to 11 s (bands at 69 k-points) on 4 vCPUs (AMD EPYC), summing to 25 s.", "r²SCAN+SOC single point with band energies (7 atoms, 64 k-points, with a search for the band edges over many further k-points): 11 s on 16 vCPUs (Intel Xeon).", "Together these used 11 vCPU-minutes.", "Of these, the runs added for a study of the band edges with spin–orbit coupling (methods run: r²SCAN, r²SCAN+SOC) used 5.4 vCPU-minutes.", "A calculation may also rest on runs that weren't added for it."]}}